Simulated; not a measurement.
{"formula": "Cr3GaN", "space_group": "P-4m2", "property": "magnetocrystalline anisotropy and orbital moments", "method": {"name": "r²SCAN with spin–orbit coupling, in the projected form, by second variation, summed by tetrahedra, without the spins' canting", "program": "dft", "known_error": "On 20 ferromagnetic metals in our tests, given their measured structures and orders, it had the measured easy direction for 16 and the anisotropy constant within a factor of two for 10, but another order can reverse its sign. r²SCAN has no unique form for spins that can tilt. On 60 random magnets with small cells, in the DFT code but with smearing, older PAW data and coarser k-meshes, the spin–orbit part in its multicollinear form, which we trust less, differed from the projected form's by a median of 21%, and had the other sign for 6."}, "notes": ["The remaining notes are on the crystal's structure and ground state.", "A non-collinear magnetic order, of which none was calculated, may be lower.", "r²SCAN can give a metal moments that are too large, or that the real one lacks, and can choose the wrong order.", "r²SCAN puts the magnetic metals Cr, Fe and Co too low in energy beside many of their compounds, so this crystal's energy above the hull may be too high."], "values": {"anisotropy_constant_MJ_per_m3": 0.19, "anisotropy_energy_meV_per_magnetic_atom": 0.024, "easy_axis": "c", "direction_is_clear_of_the_k_point_error": true, "orbital_moments_μB": {"spins along c": {"Cr2": -0.014, "Cr1": -0.011}, "spins along a": {"Cr2": -0.014, "Cr1": -0.011}}}, "structure": {"cell": {"a": 3.977, "c": 3.963}, "sites": [["Cr", "1a", 0, 0, 0], ["Cr", "2g", 0, 0.5, 0.445], ["Ga", "1b", 0.5, 0.5, 0], ["N", "1d", 0, 0, 0.5]], "relaxed_in": "r²SCAN", "starting_structure": "a calculated one from the Materials Project"}, "ground_state": {"method": "r²SCAN", "program": "dft", "energy_above_hull_meV_per_atom": 41, "magnetic_order": "antiferromagnetic"}, "notes_on_the_results": {"notes": ["In the calculated order, spins are opposed in all of the Cr1–Cr2 pairs at 2.66 Å and in all of the Cr2–Cr2 pairs at 2.85 Å. An element's sites are numbered as they come in the structure. The real crystal's pattern can be another.", "Spin–orbit coupling is added to the collinear state by second variation. In r²SCAN the spin moments within atomic spheres are Cr2 ±2.41, Cr1 ±2.44, Ga ±0.04 μB.", "The easy axis is c. Spins at right angles to it, along a, cost 0.0245 meV per magnetic atom more, so K = 0.188 MJ/m³, to within about 0.007 from the k-points and how they are summed.", "In meV per magnetic atom, the energy along a less that along c is made of +0.0086 from spin–orbit coupling in second variation with smearing, −0.0002 from removing the smearing and +0.0160 from the dipolar fields between the atoms (without a sample's shape). Half the change in each element's spin–orbit energy is Cr +0.0206, Ga −0.0123, N +0.0004. That splits what two elements cause together equally between them, and would add up to the first part if second order were exact.", "Orbital moments are means over a site's atoms, projected on orthogonalised (Löwdin) atomic orbitals, in second variation, and positive where parallel to the atom's spin.", "The dipolar part is summed over the spin density of the run without spin–orbit coupling. It leaves out each atom's field on itself, taking an atom to be all the points that lie nearest to it. With touching spheres as the atoms, it would be +0.0169 meV per magnetic atom, in place of +0.0160.", "In its projected form, r²SCAN sees the spin density only along the direction that is being tested, so a tilt of the spins away from that direction has no exchange field. Symmetry lets the spins cant when they lie along some of these directions. The projected form leaves out the energy of that canting, which can exceed the whole anisotropy, and reverse its sign.", "The finest k-mesh has 3,456 points. The directions' energies are summed on it by tetrahedra, which have no smearing but converge more slowly with the k-mesh. The density, the spin and orbital moments and the elements' shares have a Gaussian smearing of 0.1 eV. The PAW data and the cutoff, of 561 eV, are the defaults of the DFT code.", "The anisotropy is for 0 K, and includes the dipolar energy. We haven't tested the orbital moments against measurements. The anisotropy belongs to the distorted crystal, and can be quite different in space group Pm-3m, with which the relaxation began.", "The remaining notes are on the crystal's structure and ground state.", "The crystal's relaxation began in space group Pm-3m with 5 atoms in the primitive cell, and didn't keep that symmetry."]}, "run_times": {"this_property": ["r²SCAN single point (10 atoms, 432 k-points, spin-polarised): 42 s on 4 vCPUs (Intel Xeon).", "NumPy and SciPy, dipolar sum over the spin density: 6 s on 4 vCPUs (Intel Xeon).", "r²SCAN single point with force-theorem magnetic anisotropy, continued from the converged state (10 atoms, 432 k-points, 3,456-point k-mesh for the non-self-consistent bands, spin-polarised): 8.9 min on 4 vCPUs (Intel Xeon).", "Together these used 39 vCPU-minutes."]}}